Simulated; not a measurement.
{"subject": "Diffusion of one Na adatom on Si(111), with one Cl on each top Si atom", "series": ["Adatoms on Si(111), with one Cl on each top Si atom, in which the adatom changes"], "substrate": "The cell has Cl₉H₉Si₅₄ and one adatom, in 11.53 × 11.53 Å at 120°, and is 26.1 Å high. The slab was cut from the bulk crystal, with 3 bilayers and an H-capped back. The lowest bilayer and its H are held. Its lattice constants are r²SCAN+rVV10's. The clean slab was relaxed in each semilocal method, also from one random shake, which found nothing lower by over 0.02 eV.", "method": {"r²SCAN+rVV10": "Plane-wave PAW in the DFT code, with a cutoff of 510 eV (the middle of a smooth one), 2 × 2 k-points centred on Γ, Gaussian smearing of 0.01 eV extrapolated to zero, and a dipole correction. Spin is collinear, with a free moment. Each site and saddle is converged to 0.03 eV/Å on DFT's own forces, and each saddle's DFT curvature along its path is negative or nearly zero, unless a doubt says otherwise. Forces had an SCF tolerance of 1e-6 eV an atom, which is looser than the default. Each energy had the default, and the program's search for lower electronic states.", "rev-vdW-DF2": "Converged in the same way in the same cell, with a cutoff of 510 eV. Its points began at r²SCAN+rVV10's, and it had no search of its own for other sites or paths.", "PBEsol": "Converged in the same way in the same cell, with a cutoff of 510 eV. Its points began at r²SCAN+rVV10's, and it had no search of its own for other sites or paths.", "HSE06+D3(BJ)": "Single points on r²SCAN+rVV10's structures, at 510 eV, with the search for lower electronic states. D3 has its published weights, under which its coefficients can jump along a path, so the barriers are HSE06's without it. Only each route's highest saddle was repeated.", "search": "The learned potential PET-MAD-S v1.6.0, corrected to this case's 11 r²SCAN+rVV10 points, proposed the structures. From 8 unlike places it found 2 sites and traced 1 path between sites. Exchange with the surface's atoms isn't covered. Every energy here is DFT's, but which sites a saddle joins, and the stability of each point in other directions, rest on that corrected potential. Two uncorrected potentials also relaxed starts on and between the surface's caps, and gave no new low site. Routes that stop at a minimum beneath the surface weren't sought.", "left_out": "The energies have no zero-point or thermal part, and no spin–orbit coupling. The cell is neutral, and the surface has no defects but those named."}, "known_errors": ["Against 87 measured barriers on flat faces, mostly of metals, r²SCAN+rVV10's median error is 26% (0.08 eV), more often too high than too low, which misses our mark of 20%. Between cases that share an adatom or a substrate and differ by over 0.1 eV, it has the right order in 169 of 186 pairs, with a mean error of 47% of the mean difference. The measurements have errors too, and those of different laboratories sometimes differ severalfold. Only 9 of them aren't on metals (Ge(001), Si(001), TiO2(110), graphene), and there the median error is 31% (0.09 eV), or 26% in PBEsol.", "Against 26 measured adsorption energies of metal atoms, nearly all on metals, r²SCAN+rVV10's median error is 26% (0.53 eV; always guessing the measured median gives 15%), and it binds too strongly in 21. That misses our mark of 10%.", "A harder search from other starts, begun on another potential, was made for 19 random cases of this sort (4 slower ones, on the less symmetric faces above all, had not ended, and may do worse). It changed 1 of 18 barriers by over 0.03 eV (+0.12 eV), and 3 more had a value in only one of the searches. Rearranged structures are only met by chance, and it met one over 0.1 eV below the usual search's lowest in 4 of those cases. In one its lowest site was 0.1 eV (3%) lower.", "Thicker or wider slabs of this sort weren't tried with an adatom."], "meanings": "An adsorption energy is from the clean slab and the free atom, and is negative where the atom binds. A barrier for hopping is the highest saddle on the lowest route that was found from the adatom's lowest site to a copy of it, less that site's energy. A structure counts as rearranged, and not as a site, if an atom of the slab has left its place, or if the adatom lies over 2 Å below where it would touch the slab from above (by covalent radii). The capping Cl isn't counted in that height, so a site may lie between the caps or under them. At a site no such Cl has come off the slab.", "doubts": ["Some of these results are doubtful; see the notes after them."], "energies_eV": {"barrier for hopping, in the easiest direction": {"r²SCAN+rVV10": 0.16, "rev-vdW-DF2": 0.149, "PBEsol": 0.143, "HSE06": 0.161}, "adsorption energy": {"r²SCAN+rVV10": -2.014, "rev-vdW-DF2": -1.847, "PBEsol": -2.039, "HSE06+D3(BJ)": -2.031}}, "agreement_between_methods": ["The barrier for hopping spans 0.018 eV among these 4 methods, or 12% of their mean size.", "The adsorption energy spans 0.192 eV among these 4 methods, or 10% of their mean size.", "They agree on the sign of each energy that more than one of them gives."], "rates_per_second": {"about": "At 25, 100, 250 and 400 °C, for crossing one copy of that saddle from the site that its barrier counts from, by transition-state theory with no tunnelling or recrossing. Every method takes r²SCAN+rVV10's prefactors, which treat the adatom alone, on a held slab, as a quantum harmonic oscillator. The prefactors haven't been checked against measurements, and an error of 0.1 eV in a barrier changes a rate 49-fold at 25 °C and 5.6-fold at 400 °C.", "hopping, in the easiest direction": {"prefactor": "3.8e12, 3.7e12, 3.7e12, 3.7e12 (from vibrations of 3.8, 5.4 and 5.4 THz at the site, and 4.1 and 7.3 THz across the saddle)", "note": "The barrier is under 3 kT from 400 °C in r²SCAN+rVV10, rev-vdW-DF2, PBEsol and HSE06. The motion is then no longer by separate hops, and the rate is only a scale.", "r²SCAN+rVV10": "7.4e9, 2.6e10, 1.1e11, 2.4e11", "rev-vdW-DF2": "1.1e10, 3.6e10, 1.4e11, 2.9e11", "PBEsol": "1.4e10, 4.4e10, 1.6e11, 3.2e11", "HSE06": "7.1e9, 2.5e10, 1.1e11, 2.3e11", "fastest_over_slowest": "2, 1.8, 1.5, 1.4"}}, "routes_in_r²SCAN+rVV10": {"barrier for hopping, in the easiest direction": "Routes of this height span the whole plane. On the corrected potential one of them has 2 moves, of 2.2 and 2.2 Å, and advances by (1.9, -3.3) Å."}, "sites_and_saddles_in_r²SCAN+rVV10": {"lowest site": {"nearest_neighbours_A": "3 Cl at 2.61", "height_over_the_clean_slab's_outermost_atom_A": 0.99, "most_displaced_atom_of_the_slab": "Cl, by 0.19 Å", "adatom's_Hirshfeld_moment_muB": 0.0, "cell's_moment_muB": 0.5, "atoms_around_the_adatom_A": "Na 0.00 0.00 0.00; Cl -0.01 2.41 -1.02; Cl 2.08 -1.21 -1.02; Cl -2.08 -1.20 -1.02; Si 0.00 0.00 -3.81; Si 0.00 2.25 -3.16; Si 1.95 -1.13 -3.16; Si -1.95 -1.13 -3.16"}, "saddle of the hop": {"energy_over_the_lowest_site_eV": 0.16, "nearest_neighbours_A": "2 Cl at 2.54", "height_over_the_clean_slab's_outermost_atom_A": 1.05, "most_displaced_atom_of_the_slab": "Cl, by 0.37 Å", "adatom's_Hirshfeld_moment_muB": 0.0, "cell's_moment_muB": 0.5, "adatom's_rough_share_of_the_motion_along_the_path": 0.95, "atoms_around_the_adatom_A": "Na 0.00 0.00 0.00; Cl 1.15 -1.97 -1.13; Cl -1.13 1.98 -1.13; Cl 2.71 1.56 -1.06; Cl -2.73 -1.58 -1.04; Si 0.99 -1.71 -3.25; Si -0.99 1.72 -3.25; Si -0.94 -0.54 -3.89"}, "other site 1": {"energy_over_the_lowest_site_eV": 0.002, "nearest_neighbours_A": "3 Cl at 2.62", "height_over_the_clean_slab's_outermost_atom_A": 1.04, "most_displaced_atom_of_the_slab": "Cl, by 0.17 Å", "adatom's_Hirshfeld_moment_muB": 0.0, "cell's_moment_muB": 0.5, "atoms_around_the_adatom_A": "Na 0.00 0.00 0.00; Cl 2.07 1.19 -1.08; Cl 0.00 -2.39 -1.08; Cl -2.07 1.19 -1.08; Si 1.94 1.12 -3.22; Si 0.00 -2.24 -3.22; Si -1.94 1.12 -3.22"}}, "clean_surface": {"band_edges_on_a_Γ_centred_3x3_mesh_from_the_vacuum_eV": {"r²SCAN+rVV10": [-5.93, -4.74], "HSE06+D3(BJ)": [-6.26, -4.64]}, "the_same_at_the_k_points_of_the_adatom's_runs,_which_can_miss_the_edges": {"r²SCAN+rVV10": [-5.93, -4.74], "HSE06+D3(BJ)": [-6.26, -4.64]}}, "free_atom": {"moment_muB": {"r²SCAN+rVV10": 1.0, "rev-vdW-DF2": 1.0, "PBEsol": 1.0, "HSE06+D3(BJ)": 1.0}}, "notes_on_the_results": {"doubts": ["In r²SCAN+rVV10 the lowest site, saddle of the hop and other site 1 have partly filled or nearly touching levels, so the energy and moment there may depend on the cell and the k-mesh, and no polaron was sought.", "For the lowest site and saddle of the hop, the program warned in HSE06+D3(BJ) that the state's uneven filling of the k-points may be an artefact of exact exchange.", "In HSE06+D3(BJ) the lowest site and saddle of the hop have partly filled or nearly touching levels, so the energy and moment there may depend on the cell and the k-mesh, and no polaron was sought."]}, "run_times": ["r²SCAN+rVV10 relaxation of a clean slab (72 atoms): 63 s on 16 vCPUs (AMD EPYC).", "search for sites and paths on the learned potential PET-MAD-S v1.6.0 (73 atoms): 50 s on 8 vCPUs (Intel Xeon).", "r²SCAN+rVV10 single points that steer the search in the DFT code, 3 runs (73 atoms): 14 to 26 s each on one H100.", "search for sites and paths on the learned potential PET-MAD-S v1.6.0, corrected to the DFT points so far, 2 runs (73 atoms): 116 to 177 s each on 8 vCPUs (Intel Xeon).", "r²SCAN+rVV10 points that settle a minimum, and its search for lower states, in the DFT code, 2 runs (73 atoms): 34 to 44 s each on one H100.", "r²SCAN+rVV10 points that settle a saddle, and its search for lower states, in the DFT code (73 atoms): 50 s on one H100.", "search for sites between the caps, on the learned potential PET-MAD-S v1.6.0 (73 atoms): 58 s on 16 vCPUs (AMD EPYC).", "search for sites between the caps, on the learned potential PET-OMat-S v1.0.0 (73 atoms): 27 s on 16 vCPUs (AMD EPYC).", "r²SCAN+rVV10 single point of a clean slab, with the search for lower states, in the DFT code (72 atoms): 93 s on 16 vCPUs (AMD EPYC).", "r²SCAN+rVV10 states of a free atom in the DFT code (1 atoms): 128 s on 8 vCPUs (Intel Xeon).", "r²SCAN+rVV10 single point of a clean slab, for its band edges, in the DFT code (72 atoms): 9 s on one H200.", "r²SCAN+rVV10 single points for the adatom's vibrations in the DFT code, 2 runs (73 atoms): 16 to 18 s each on one H100.", "rev-vdW-DF2 relaxation of a clean slab, 2 runs (72 atoms): 29 to 135 s each on 16 vCPUs (AMD EPYC).", "rev-vdW-DF2 single point of a clean slab, with the search for lower states, in the DFT code (72 atoms): 70 s on 16 vCPUs (AMD EPYC).", "rev-vdW-DF2 states of a free atom in the DFT code (1 atoms): 24 s on 8 vCPUs (AMD EPYC).", "rev-vdW-DF2 points that settle a saddle, and its search for lower states, in the DFT code (73 atoms): 42 s on one H100.", "rev-vdW-DF2 points that settle a minimum, and its search for lower states, in the DFT code, 2 runs (73 atoms): 22 to 27 s each on one H100.", "PBEsol relaxation of a clean slab, 2 runs (72 atoms): 15 to 85 s each on 16 vCPUs (AMD EPYC).", "PBEsol single point of a clean slab, with the search for lower states, in the DFT code (72 atoms): 77 s on 16 vCPUs (AMD EPYC).", "PBEsol states of a free atom in the DFT code (1 atoms): 26 s on 8 vCPUs (Intel Xeon).", "PBEsol points that settle a saddle, and its search for lower states, in the DFT code (73 atoms): 37 s on one H100.", "PBEsol points that settle a minimum, and its search for lower states, in the DFT code, 2 runs (73 atoms): 22 to 24 s each on one H100.", "HSE06+D3(BJ) single point of a clean slab, with the search for lower states, in the DFT code (72 atoms): 25 s on one H200.", "HSE06+D3(BJ) states of a free atom in the DFT code (1 atoms): 64 s on 8 vCPUs (Intel Xeon).", "HSE06+D3(BJ) single point of a clean slab, for its band edges, in the DFT code (72 atoms): 11 s on one H200.", "HSE06+D3(BJ) single points, with the search for lower states, in the DFT code (73 atoms): 35 s on one H100."]}